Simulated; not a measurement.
{"stack_from_the_bottom_up": "Mo(110) | 9 atomic planes of O-terminated monoclinic MoO2(010) | W(110)", "subject": "The electrical resistance and the adhesion of a thin crystalline layer between two conductors, as at the floor of a via in a chip's wiring.", "series": ["Mo(110) | 9 atomic planes of O-terminated monoclinic MoO2(010) | another conductor (what changes is that conductor, and with it the match of the lattices)", "Liners between Mo(110) and W(110) (what changes is the liner, which is one sheet, a film of about 1 nm, or a few such films)"], "method": {"structure": "Plane-wave PAW r²SCAN in our DFT code, at 0 K, with a smooth cutoff centred on 540 eV and no spin–orbit coupling. The slab has 174 atoms and 83 Å², with vacuum beyond it and a dipole correction. Its crystals share one plane lattice, at which each bulk was relaxed along the normal. Each lead's outer planes keep that bulk's spacing, and the upper ones move as one block. The rest was relaxed with 10 k-points in the plane and 0.2 eV of Gaussian smearing, with spin. The candidate forms were ranked without spin, and only the lowest few were tried with it.", "search": "The learned potentials PET-MAD-XS and PET-MAD proposed forms, in 1,215 relaxations and short anneals. Those varied each crystal's translation and twin, and the number of each lead's atoms at its face (by whole formula units), which come from or go to its bulk. The first, independent searches ended 0.00 and 0.13 J/m² over PET-MAD's lowest, and others went on from their forms, so a lower one may well exist. r²SCAN relaxed 5 forms, and the lowest that kept both leads' crystals whole is given. The faces, their terminations and orientation, and the repeat were chosen, and not searched. The interfaces were kept sharp, so mixing and reaction weren't tried.", "resistance": "Landauer transmission at zero bias between two semi-infinite perfect crystals, from plane-wave PAW DFT in our DFT code, in r²SCAN, PBEsol and LDA, all on one structure. The junction's potential comes from a slab of 294 atoms, with about 15 Å or more of each crystal, k-points that span 38 Å or more, a Gaussian smearing of 0.1 eV and no search for lower electronic states. Each crystal's potential comes from a bulk run of its own. The plane waves fade out smoothly around 540 eV in r²SCAN, 510 eV in PBEsol and 540 eV in LDA. The conductance per area, G, is averaged over the electrons' energies at 300 K, with the atoms at rest, and is summed over 56 inequivalent k-points in r²SCAN, on a fixed mesh of 18×6. With G₁ and G₂ the perfect crystals' ballistic conductances, the specific resistance is 1/G − (1/G₁ + 1/G₂)/2, a formula that takes the arriving electrons' directions to be randomised. G is both spins' sum, as if they mixed freely in the crystals. 1 fΩ m² is 10⁻¹⁵ Ω m².", "adhesion": "The work of adhesion parts two materials. A bare lead is left with a perfect, pure face, for which any atoms come from or go to its bulk, and a film stays on its other side. Each half keeps the stack's plane lattice, and was shaken and relaxed by r²SCAN, with no search for reconstructions. The energies are single points with 22 k-points and 0.15 eV of smearing, extrapolated to none, each with a search for lower electronic states, which tries other magnetic orders in r²SCAN only. PBEsol and RPBE use r²SCAN's structures, scaled evenly to their own mean volume of the two leads."}, "checks_and_errors": {"resistance": "This method missed its lab check. On sharp joins of 27 pairs of elemental metals, the main method differed from the resistances measured in cold, mostly sputtered multilayers by a factor of 1.8 on average, with 16 too high, and several off by over threefold. A magnet counted by a quarter of the sum of its two spins' resistances. Without the 4 pairs that mix most in those samples the mean factor was 1.6. Where two pairs' measurements differ by over 75%, it ordered them rightly 83% of the time. Through a layer of h-BN it was many orders of magnitude under the one measurement, whose transferred sheet may not have been in clean contact. We found no usable measurement for a conducting liner, a residue or a compound's join. As a second code, SIESTA with TBtrans repeated 88 of our smaller junctions in PBEsol, on the same structures and by the same formula. Of those, 53 had a liner or residue, and 81 were drawn at random. It gave no result on 2 more. It hadn't finished 2 more. Our DFT code's whole resistance differed from SIESTA's by a median 1.9%, and by at most 17%.", "adhesion": "Works of adhesion missed our lab check, on 12 similar pairs, nearly all with Cu. Clean cells at 0 K differed from the measurements, most of which were made hot, by 99% of their size on average (10 too high).", "our_tests_of_these_stacks": "In 12 stacks, longer leads with refined k-points moved the resistance by under 4%, but by 9% through graphene. In eight, denser k-points moved the work by under 1%. Relaxing 4 Å more of each lead moved the work by up to 3%, and the resistance by up to 4% in six joins and by 5, 9 and 21% through three crystalline films. In 11 such stacks drawn at random, a search of twice the effort from another seed found a form over 0.01 J/m² lower once, by 0.08 J/m². The match matters more: Mo(001) | TiN(001) | Mo(001) had about three times the resistance and twice the adhesion with Mo[100] along TiN[110], atom for atom, as with their cube axes aligned, at 8:9 cells.", "limits": "The film has no vacancies or grain boundaries, and its atoms are at rest, so it lacks a real film's own resistivity, and its resistance needn't rise with its thickness. A real liner is often amorphous, off its formula or oxidised. A small repeat has no widely spaced misfit dislocations, and fixes the crystals' orientation and strain."}, "layers_in_r²SCAN": {"lower Mo": {"crystal": "bcc", "surface_cells": 12, "principal_strains_in_the_plane_percent": [0.5, -1.8], "strain_along_the_normal_percent": 0.6}, "MoO2": {"crystal": "monoclinic, with paired Mo atoms", "axes_of_its_indices_A": [5.6, 4.9, 5.6], "surface_cells": 3, "principal_strains_in_the_plane_percent": [3.8, -1.0], "height_from_its_lowest_atom_to_its_highest_A": 6.91, "mean_and_largest_distance_of_an_atom_from_its_crystal's_site_A": [0.4, 2.25], "least_angle_between_its_closest_rows_of_metal_atoms_and_those_of_the_crystal_below_deg": 12}, "upper W": {"crystal": "bcc", "surface_cells": 12, "principal_strains_in_the_plane_percent": [-0.1, -2.4], "strain_along_the_normal_percent": 1.0, "least_angle_between_its_closest_rows_of_metal_atoms_and_those_of_the_crystal_below_deg": 12}, "atoms_added_to_the_lower_and_the_upper_lead's_perfect_face": [0, 0]}, "resistance": {"by_method": {"r²SCAN": {"specific_resistance_fOhm_m2": 4.84, "conductance_per_fOhm_m2": 0.1703, "perfect_crystal's_ballistic_conductance_per_fOhm_m2": {"lower Mo": 1.17, "upper W": 0.835}, "percent_of_channels_reflected": {"lower Mo": 85.4, "upper W": 79.6}, "percent_that_must_reflect_for_want_of_a_channel_at_the_same_wavevector_of_this_cell": {"lower Mo": 29.0, "upper W": 2.0}, "specific_resistance_by_spin_fOhm_m2": {"up": 10.1, "down": 9.25}, "change_in_the_resistance_on_every_other_k_point_percent": -1.4}, "PBEsol": {"specific_resistance_fOhm_m2": 3.85, "conductance_per_fOhm_m2": 0.2079, "perfect_crystal's_ballistic_conductance_per_fOhm_m2": {"lower Mo": 1.21, "upper W": 0.912}, "percent_of_channels_reflected": {"lower Mo": 82.9, "upper W": 77.2}, "percent_that_must_reflect_for_want_of_a_channel_at_the_same_wavevector_of_this_cell": {"lower Mo": 26.0, "upper W": 2.0}, "specific_resistance_by_spin_fOhm_m2": {"up": 7.69, "down": 7.69}, "change_in_the_resistance_on_every_other_k_point_percent": -1.8}, "LDA": {"specific_resistance_fOhm_m2": 3.79, "conductance_per_fOhm_m2": 0.2118, "perfect_crystal's_ballistic_conductance_per_fOhm_m2": {"lower Mo": 1.23, "upper W": 0.943}, "percent_of_channels_reflected": {"lower Mo": 82.8, "upper W": 77.5}, "percent_that_must_reflect_for_want_of_a_channel_at_the_same_wavevector_of_this_cell": {"lower Mo": 25.0, "upper W": 2.0}, "specific_resistance_by_spin_fOhm_m2": {"up": 7.57, "down": 7.57}, "change_in_the_resistance_on_every_other_k_point_percent": -1.6}}, "range_across_methods_as_percent_of_their_mean": 25.5, "what_it_adds_to_a_via_of_10_by_10_nm_in_r²SCAN_ohm": 48.4, "spin": "r²SCAN's resistance is with spin, and with moments of up to 0.7 μB at or near the film. Without spin the same structure has 4.39 fΩ m² (9% less). PBEsol and LDA lost those moments, which may be an artefact of r²SCAN, so the value without spin is the one to compare across methods.", "r²SCAN_without_spin": {"specific_resistance_fOhm_m2": 4.39, "conductance_per_fOhm_m2": 0.1846, "perfect_crystal's_ballistic_conductance_per_fOhm_m2": {"lower Mo": 1.17, "upper W": 0.835}, "percent_of_channels_reflected": {"lower Mo": 84.2, "upper W": 77.9}, "percent_that_must_reflect_for_want_of_a_channel_at_the_same_wavevector_of_this_cell": {"lower Mo": 29.0, "upper W": 2.0}, "change_in_the_resistance_on_every_other_k_point_percent": -1.0}}, "adhesion": {"lower Mo | MoO2": {"work_of_adhesion_J_m2": {"r²SCAN": 3.1, "PBEsol": 3.37, "RPBE": 2.12}, "work_functions_of_the_parted_faces_in_r²SCAN_eV": {"lower half": 4.58, "upper half": 5.95}}, "MoO2 | upper W": {"work_of_adhesion_J_m2": {"r²SCAN": 3.19, "PBEsol": 3.43, "RPBE": 2.22}, "work_functions_of_the_parted_faces_in_r²SCAN_eV": {"lower half": 5.95, "upper half": 4.92}}}, "bonds_and_charges_in_r²SCAN": {"lower Mo | MoO2": {"spacing_of_the_two_first_layers_A": 1.35, "their_ranges_of_heights_A": [0.27, 0.3], "pairs_of_the_two_materials": {"Mo-O": {"shortest_A": 2.0, "within_2.53_A": {"per_nm2": 20.4, "mean_A": 2.12}}, "Mo-Mo": {"shortest_A": 2.57, "within_3.48_A": {"per_nm2": 24.1, "mean_A": 2.93}}}, "atoms_at_the_interface": {"lower Mo": {"Mo": {"atoms": 12, "mean_bader_charge_e": 0.33, "mean_hirshfeld_moment_muB": 0.0}}, "MoO2": {"O": {"atoms": 6, "mean_bader_charge_e": -1.17, "mean_hirshfeld_moment_muB": 0.0}}}}, "MoO2 | upper W": {"spacing_of_the_two_first_layers_A": 1.3, "their_ranges_of_heights_A": [0.1, 0.19], "pairs_of_the_two_materials": {"O-W": {"shortest_A": 2.01, "within_2.53_A": {"per_nm2": 21.6, "mean_A": 2.11}}, "Mo-W": {"shortest_A": 2.62, "within_3.48_A": {"per_nm2": 22.9, "mean_A": 2.92}}}, "atoms_at_the_interface": {"MoO2": {"O": {"atoms": 6, "mean_bader_charge_e": -1.2, "mean_hirshfeld_moment_muB": 0.0}}, "upper W": {"W": {"atoms": 12, "mean_bader_charge_e": 0.37, "mean_hirshfeld_moment_muB": 0.0}}}}, "the leads' deeper relaxed planes": {"lower Mo": {"Mo": {"atoms": 24, "mean_bader_charge_e": 0.03, "mean_hirshfeld_moment_muB": 0.0}}, "upper W": {"W": {"atoms": 24, "mean_bader_charge_e": 0.03, "mean_hirshfeld_moment_muB": 0.0}}}, "net_bader_charge_e_per_nm2": {"lower Mo": 5.3, "MoO2": -11.2, "upper W": 5.9}}, "notes": ["The MoO2 is partly rebuilt, with its atoms 0.4 Å from its crystal's sites on average, and up to 2.2 Å.", "In PBEsol and LDA: some or all of the moments that the run started with faded.", "The largest moment between the leads is 0.7 μB in r²SCAN, 0.0 μB in PBEsol and 0.0 μB in LDA.", "r²SCAN found moments of up to 0.7 μB in the stack, 0.9 μB in the upper half of cut 1 and 1.1 μB in the lower half of cut 2, counting the slab's far faces.", "PBEsol found moments of up to 0.5 μB in the upper half of cut 1 and 0.4 μB in the lower half of cut 2, counting the slab's far faces.", "RPBE found moments of up to 0.7 μB in the upper half of cut 1 and 0.6 μB in the lower half of cut 2, counting the slab's far faces."], "structure": {"about": "The relaxed slab. Its first 24 atoms and its next 24 are perfect crystal, which the lower and the upper lead continue.", "cell_A": [[5.4838, 0.0, 0.0], [-2.8107, 15.1614, 0.0], [0.0, 0.0, 41.0]], "atoms_A": [["Mo", 0.868, 10.108, 8.74], ["Mo", -1.874, 10.108, 8.74], ["Mo", -0.034, 7.581, 8.74], ["Mo", 2.707, 7.581, 8.74], ["Mo", -0.937, 5.054, 8.74], ["Mo", 1.805, 5.054, 8.74], ["Mo", 3.644, 2.527, 8.74], ["Mo", 0.902, 2.527, 8.74], ["Mo", 2.742, 0.0, 8.74], ["Mo", 0.0, 0.0, 8.74], ["Mo", -0.971, 12.635, 8.74], ["Mo", 1.771, 12.635, 8.74], ["Mo", 1.788, 8.844, 6.5], ["Mo", -0.954, 8.844, 6.5], ["Mo", 0.885, 6.317, 6.5], ["Mo", 3.627, 6.317, 6.5], ["Mo", -0.017, 3.79, 6.5], ["Mo", 2.725, 3.79, 6.5], ["Mo", 4.564, 1.263, 6.5], ["Mo", 1.822, 1.263, 6.5], ["Mo", 0.851, 13.898, 6.5], ["Mo", -1.891, 13.898, 6.5], ["Mo", -0.052, 11.371, 6.5], ["Mo", 2.69, 11.371, 6.5], ["W", 0.04, 4.7, 31.703], ["W", 2.782, 4.7, 31.703], ["W", 4.622, 2.173, 31.703], ["W", 1.88, 2.173, 31.703], ["W", 0.908, 14.808, 31.703], ["W", -1.833, 14.808, 31.703], ["W", 0.006, 12.281, 31.703], ["W", 2.748, 12.281, 31.703], ["W", -0.897, 9.754, 31.703], ["W", 1.845, 9.754, 31.703], ["W", 3.685, 7.227, 31.703], ["W", 0.943, 7.227, 31.703], ["W", -0.879, 5.963, 33.966], ["W", 1.863, 5.963, 33.966], ["W", 3.702, 3.436, 33.966], ["W", 0.96, 3.436, 33.966], ["W", 2.799, 0.91, 33.966], ["W", 0.058, 0.91, 33.966], ["W", -0.914, 13.544, 33.966], ["W", 1.828, 13.544, 33.966], ["W", -1.816, 11.017, 33.966], ["W", 0.926, 11.017, 33.966], ["W", 2.765, 8.49, 33.966], ["W", 0.023, 8.49, 33.966], ["Mo", -1.828, 13.926, 15.443], ["Mo", 0.81, 13.764, 15.606], ["Mo", 2.688, 11.418, 15.437], ["Mo", -0.141, 11.228, 15.587], ["Mo", 1.623, 8.787, 15.54], ["Mo", -1.011, 8.812, 15.396], ["Mo", 0.757, 6.252, 15.418], ["Mo", 3.612, 6.314, 15.448], ["Mo", -0.205, 3.69, 15.446], ["Mo", 2.645, 3.772, 15.53], ["Mo", 4.581, 1.107, 15.511], ["Mo", 1.914, 1.305, 15.334], ["Mo", -0.946, 12.614, 13.235], ["Mo", 1.767, 12.636, 13.215], ["Mo", 3.592, 10.079, 13.242], ["Mo", 0.879, 10.116, 13.212], ["Mo", 2.68, 7.548, 13.245], ["Mo", -0.038, 7.586, 13.196], ["Mo", 1.777, 5.014, 13.245], ["Mo", 4.504, 5.057, 13.206], ["Mo", 0.88, 2.515, 13.209], ["Mo", 3.651, 2.531, 13.196], ["Mo", -2.807, 15.141, 13.193], ["Mo", 2.767, -0.002, 13.237], ["Mo", -0.059, 11.367, 10.982], ["Mo", 2.698, 11.382, 10.979], ["Mo", -0.967, 8.843, 10.986], ["Mo", 1.784, 8.853, 10.978], ["Mo", 3.617, 6.31, 10.984], ["Mo", 0.882, 6.323, 10.978], ["Mo", 2.722, 3.788, 10.971], ["Mo", -0.008, 3.793, 10.979], ["Mo", 1.831, 1.264, 10.972], ["Mo", 4.562, 1.255, 10.972], ["Mo", -1.876, 13.908, 10.985], ["Mo", 0.856, 13.887, 10.964], ["O", 1.357, 10.568, 16.75], ["O", 0.745, 0.448, 16.753], ["O", 2.203, 5.487, 16.811], ["O", 2.413, 13.023, 16.739], ["O", 0.907, 3.205, 17.037], ["O", 3.23, 8.041, 16.848], ["Mo", 3.015, 10.007, 17.719], ["Mo", -0.175, 15.139, 17.612], ["Mo", 0.346, 5.033, 17.84], ["Mo", -1.278, 12.386, 17.754], ["Mo", 4.53, 2.233, 17.818], ["Mo", 1.593, 7.182, 17.948], ["O", 1.464, 8.978, 18.857], ["O", -1.42, 14.117, 18.854], ["O", 4.244, 4.117, 18.748], ["O", 2.751, 11.645, 18.88], ["O", 2.885, 1.767, 18.753], ["O", 0.007, 6.729, 18.924], ["O", -1.303, 9.216, 19.043], ["O", 1.218, 14.353, 18.96], ["O", 1.487, 4.255, 19.239], ["O", 0.047, 11.66, 19.066], ["O", 0.206, 1.594, 19.236], ["O", 2.933, 6.575, 19.264], ["Mo", 0.226, 9.785, 20.127], ["Mo", -2.727, 14.849, 20.084], ["Mo", 3.086, 4.715, 20.261], ["Mo", 1.503, 12.654, 20.091], ["Mo", 1.8, 2.543, 20.221], ["Mo", -1.14, 7.628, 20.282], ["O", 1.649, 10.831, 21.134], ["O", 1.667, 0.631, 21.112], ["O", -0.951, 5.709, 21.323], ["O", -2.411, 13.194, 21.167], ["O", 3.349, 3.024, 21.371], ["O", 0.38, 8.19, 21.366], ["O", -0.92, 10.708, 21.501], ["O", 4.493, 0.465, 21.58], ["O", 1.833, 5.736, 21.522], ["O", 0.316, 13.286, 21.59], ["O", 0.521, 3.253, 21.501], ["O", 3.093, 8.417, 21.551], ["Mo", 2.986, 10.216, 22.469], ["Mo", 0.024, 15.142, 22.442], ["Mo", 0.361, 4.972, 22.605], ["Mo", -1.255, 12.439, 22.507], ["Mo", 4.767, 2.233, 22.722], ["Mo", 1.552, 7.383, 22.676], ["O", 1.274, 9.403, 23.548], ["O", -2.24, 14.337, 23.638], ["O", 2.187, 4.323, 23.646], ["O", 2.296, 11.909, 23.602], ["O", 1.24, 1.764, 23.593], ["O", 3.228, 6.766, 23.639], ["W", 2.874, 1.026, 24.849], ["W", 0.043, 0.836, 24.943], ["W", -0.757, 13.634, 24.919], ["W", 1.868, 13.511, 24.94], ["W", -1.69, 11.086, 24.96], ["W", 0.936, 11.019, 24.944], ["W", 2.934, 8.536, 24.862], ["W", 0.093, 8.529, 24.981], ["W", 1.894, 5.927, 24.95], ["W", -0.771, 6.088, 24.815], ["W", 0.949, 3.387, 24.939], ["W", 3.781, 3.549, 24.794], ["W", 1.878, 2.182, 27.18], ["W", 4.609, 2.187, 27.164], ["W", -1.815, 14.824, 27.189], ["W", 0.915, 14.818, 27.188], ["W", 2.768, 12.312, 27.171], ["W", 0.022, 12.285, 27.211], ["W", 1.871, 9.784, 27.161], ["W", -0.889, 9.76, 27.209], ["W", 0.961, 7.248, 27.168], ["W", 3.687, 7.229, 27.178], ["W", 0.031, 4.717, 27.168], ["W", 2.79, 4.703, 27.176], ["W", 0.958, 3.431, 29.434], ["W", 3.7, 3.436, 29.439], ["W", 0.056, 0.912, 29.441], ["W", 2.799, 0.912, 29.444], ["W", 1.831, 13.548, 29.444], ["W", -0.918, 13.542, 29.445], ["W", 0.938, 11.02, 29.442], ["W", -1.814, 11.011, 29.449], ["W", 0.037, 8.489, 29.436], ["W", 2.773, 8.482, 29.442], ["W", -0.87, 5.962, 29.435], ["W", 1.866, 5.954, 29.438]]}, "run_times": ["r²SCAN relaxation of a bulk crystal, in our DFT code, 3 runs (1 to 12 atoms): 4 to 80 s each on 8 vCPUs (AMD EPYC).", "r²SCAN relaxation of the bulk crystals on their common plane lattice, in our DFT code (12 atoms): 127 s on 8 vCPUs (AMD EPYC).", "search for the stack's forms with the learned potentials PET-MAD-XS and PET-MAD, 4 runs (174 atoms): 1,116 to 3,655 s each on 16 vCPUs (AMD EPYC).", "r²SCAN relaxation of the stack, in our DFT code, 6 runs (173 to 174 atoms): 66 to 88 s each on one H200.", "r²SCAN single point of a strained bulk crystal, in our DFT code, 2 runs (1 atoms): 41 to 54 s each on 16 vCPUs (AMD EPYC).", "r²SCAN single point, in our DFT code, 8 runs (60 to 174 atoms): 41 to 349 s each on one H200.", "r²SCAN relaxation of one of the parted halves, in our DFT code, 6 runs (60 to 114 atoms): 10 to 56 s each on one H200.", "PBEsol relaxation of a bulk crystal, in our DFT code (1 atoms): 7 s on 8 vCPUs (AMD EPYC).", "PBEsol relaxation of a bulk crystal, in our DFT code (1 atoms): 5 s on 16 vCPUs (AMD EPYC).", "PBEsol single point, in our DFT code, 5 runs (60 to 174 atoms): 22 to 60 s each on one H200.", "RPBE relaxation of a bulk crystal, in our DFT code (1 atoms): 6 s on 8 vCPUs (AMD EPYC).", "RPBE relaxation of a bulk crystal, in our DFT code (1 atoms): 6 s on 16 vCPUs (AMD EPYC).", "RPBE single point, in our DFT code, 5 runs (60 to 174 atoms): 23 to 75 s each on one H200.", "r²SCAN transmission in our DFT code (294 atoms): 391 s on one H200.", "PBEsol transmission in our DFT code (294 atoms): 322 s on one H200.", "LDA transmission in our DFT code (294 atoms): 334 s on one H200.", "r²SCAN transmission in our DFT code (294 atoms): 180 s on one H100."]}